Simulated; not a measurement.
{"formula": "SrF2", "space_group": "Fm-3m", "property": "the electronic and static permittivities, Born charges and optical vibrations at Γ", "method": {"name": "the dielectric response, starting from the crystal as relaxed in LDA", "program": "our DFT code", "run_in": "LDA", "as_run": ["Our DFT code calculated the response to a field and the vibrations at Γ by perturbation theory in LDA, for the relaxed crystal."], "by_quantity": ["birefringence: LDA, of the electrons alone, at long wavelengths; in size", "refractive index: LDA, of the electrons alone, at long wavelengths"], "in_general": "Perturbation theory gives the electronic permittivity and, except in most magnets, the Born charges. Where it can't take the ground state's functional, another stands in. Harmonic vibrations give the ions' part. Against measurements, r²SCAN's electronic permittivity was typically 5% off (HSE06's 2%), at worst 31% high or 66% low, and the top frequency 3%. Across 120 crystals, r²SCAN's static permittivity was typically 4% off below 20, and 21% above. Our DFT code gives the electrons' response and force constants. A repeat uses VASP. Our own scripts take slopes where runs give only forces or Berry phases, impose symmetry and sum rules, find the modes, and apply Gonze and Lee's formulas."}, "notes": ["Our DFT code calculated the response to a field and the vibrations at Γ by perturbation theory in LDA, for the relaxed crystal."], "values": {"electronic_permittivity": 2.33, "static_permittivity": 6.7, "refractive_index": 1.527, "birefringence": 0, "lowest_optical_vibration_at_Γ_in_cm⁻¹": 236, "highest_vibration_at_Γ_without_the_longitudinal_shift_in_cm⁻¹": 300, "highest_vibration_at_Γ_with_the_longitudinal_shift_in_cm⁻¹": 399}, "structure": {"cell": {"a": 5.664}, "sites": [["Sr", "4a", 0, 0, 0], ["F", "8c", 0.25, 0.25, 0.25]], "relaxed_in": "LDA", "starting_structure": "a measured one from the Crystallography Open Database"}, "notes_on_the_results": {"notes": ["Electronic permittivity ε∞, with the ions held: 2.33. Well below the gap and above the vibrations, the mean gives a refractive index of 1.527.", "Born charges in e, as means over directions: Sr +2.43, F −1.22.", "Static permittivity, with the ions free and the cell held: 6.67. The ions' part comes from the vibration at 236 cm⁻¹, whose kinetic energy is 70% F and 30% Sr.", "Optical vibrations at Γ, without the longitudinal shift, in cm⁻¹: 236* (×3), 300 (×3). Those marked * are infrared-active. The lowest one's kinetic energy is 70% F and 30% Sr, and the highest one's 100% F. With the field that a long polar wave brings, the highest frequency in any direction is 399 cm⁻¹, and that vibration's kinetic energy is 70% F and 30% Sr."]}, "run_times": {"this_calculation": ["Our DFT code, LDA DFPT Γ-point phonons, permittivity and Born charges with their ground state (3 atoms, 6×6×6 k-mesh): 5 s on 4 vCPUs (Intel Xeon)."]}}